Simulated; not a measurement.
{"step": "Al(CH3CH(CH2)CH3)(EtCp)* → Al(CH3CH(CH2)CH3)* + (EtCp)*", "abbreviations": {"CH3CH(CH2)CH3": "isobutyl, C4H9", "EtCp": "ethylcyclopentadienyl, C7H9"}, "face": "IrAl(110)", "about": "Part of a network of reactions for the thermal atomic layer deposition of IrAl on itself. The slab was cut from the crystal at rev-vdW-DF2's lattice (a = 3.006 Å), and is 6.5 Å thick, with its lowest 50% of atoms held and Al and Ir outermost. In rev-vdW-DF2 it had the lowest surface energy, by only 1 to 3%, of 8 endings of 5 low-index faces that aren't polar, each in its smallest cell, at chemical potentials midway between those of the film's equilibria with its two neighbouring solids. In rev-vdW-DF2's tests of this slab with Cl, CO and an adatom, a finer k-mesh than the energies' moved an energy of adsorption by up to 0.04 eV (2.2%), a wider cell (where the site was the same) by 0.02 eV (1.0%), and more held layers by 0.08 eV (4.1%), where the percentages are of those energies' mean size.", "method": "Plane-wave PAW DFT in our DFT code. rev-vdW-DF2 made the structures and vibrations, from starts that learned potentials proposed, and r²SCAN+rVV10, optB88-vdW and RPBE are single points on those structures. optB88-vdW is close kin to rev-vdW-DF2, so their agreement shows little, and RPBE has no dispersion, so it binds large fragments too weakly. A star marks what is adsorbed. Each fragment is alone in its cell on a clean face, where a film that grows is crowded and rough. Energies are electronic, with no zero-point energy unless they say so. The slab is Al56Ir56, with its lowest 56 atoms held, in a cell of 1.79 nm² by 25 Å, with a dipole correction. Its k-mesh is 2×2 shifted for structures and 2×2 shifted for energies, which are extrapolated from a Gaussian smearing of 0.2 eV. Each energy had a search for lower electronic states. rev-vdW-DF2's also tested for a magnet, and the other methods have spin only where it found one. Wavenumbers are with the slab held still, so by the reduced mass the stretch of a bond to one of its atoms is too low, by up to about half where that atom is much the lighter. Reactants and products are each at their lowest found, and apart, from runs that aren't among those timed here. Atoms count as bonded within 1.22 times the sum of their covalent radii plus 0.1 Å, and hollows of different stacking aren't told apart.", "search": "The learned potential PET-MAD began 32 scans, and refined the lowest, which it also tried at 24 other places. Another learned potential climbed from 32 copies of the lowest tops. DFT tried 3 of the lowest paths, and a lower one may exist. Moves between sites and conformers are taken to be faster than the step. One calculator jumped between all these structures, which is the likely cause of any warning on its trajectory's energy.", "known_errors": ["Against 15 barriers of small molecules on Ru, Rh, Ir and NiAl, derived from measurements (three are those of functionals that match molecular beams, one of them RPBE), the mean absolute error was 0.41 eV (46% of the mean size) in rev-vdW-DF2, 0.50 (55%) in r²SCAN+rVV10, 0.35 (39%) in optB88-vdW and 0.16 (18%) in RPBE. On average rev-vdW-DF2 put the 7 from the gas 0.56 eV (77%) too low, the 5 splittings on the surface 0.29 eV (31%) too low and the 3 recombinations 0.28 eV (22%) too high. In rev-vdW-DF2, 29 differences between them of over 0.2 eV (0.87 on average) were 58% off, and 86% had the right sign. So rev-vdW-DF2 missed our pass mark (0.2 eV and 25%, with differences under 50% off and 85% right in sign). RPBE met it. Trends between faces are barely tested. No measured case had a halogen, a precursor or a large ligand, or was on Mo or a silicide.", "In all 26 whole reactions that were checked against tabulated enthalpies (of metal halides, carbonyls and RuO₄), all four methods put the way from the gaseous precursor to the film too far uphill, by a mean 1.6 to 1.9 eV a molecule (47% to 57% of the mean size). Their spread doesn't show this error, and how it's shared among the steps is unknown.", "A random 162 steps were searched again on PET-MAD alone, about three times as hard and from another seed. In rev-vdW-DF2 its top was over 0.1 eV lower (about 14% of a typical barrier) in 24, and that much higher in 11. Only 10 of the lower ones were converged saddles that lead to the products, and those were at most 0.5 eV lower.", "As a test of the program alone, VASP made r²SCAN+rVV10 single points on the same structures for 1099 steps of smaller fragments without spin. Its barriers differed from our DFT code's by a mean 0.004 eV (0.6% of their mean size), and by at most 0.03."], "outcome": "The top is a saddle that was converged on DFT's forces, with a negative curvature along its mode. DFT relaxations from its two sides gave the structures before and after it. Those could stop at 0.05 eV/Å, so either may be a shelf and no true minimum.", "top_above_the_reactants_eV": {"rev-vdW-DF2": 0.27, "r²SCAN+rVV10": 0.35, "optB88-vdW": 0.2, "RPBE": 0.12, "range": "0.23 eV, 98% of their mean size (0.15 eV without RPBE)"}, "reaction_energy_eV": {"rev-vdW-DF2": -0.01, "r²SCAN+rVV10": 0.12, "optB88-vdW": -0.09, "RPBE": -0.38, "range": "0.50 eV, 333% of their mean size (0.21 eV without RPBE)", "signs": "differ"}, "rates": {"about": "By transition-state theory, at kT/h over the highest in free energy of the top and the two sides, with no tunnelling, diffusion or count of equivalent paths. Where two fragments meet, a constant is per site, and is to be multiplied by both coverages. The adsorbate's atoms vibrate harmonically on a rigid slab, with imaginary modes and those under 50 cm⁻¹ raised to that, which understates the entropy of what is loosely bound.", "°C": [200, 300, 400], "forward": {"rev-vdW-DF2_zero_point_change_to_the_top_eV": -0.01, "rev-vdW-DF2_prefactor_over_the_top_at_300_°C_per_s": "1.8e+13", "log10_rate_constant_per_s": {"rev-vdW-DF2": [10.4, 11.0, 11.3], "r²SCAN+rVV10": [9.6, 10.2, 10.7], "optB88-vdW": [11.2, 11.6, 11.9], "RPBE": [12.0, 12.3, 12.5], "range": [2.4, 2.1, 1.8], "range_without_RPBE": [1.6, 1.4, 1.2]}}, "backward": {"rev-vdW-DF2_zero_point_change_to_the_top_eV": -0.02, "rev-vdW-DF2_prefactor_over_the_top_at_300_°C_per_s": "1.1e+12", "log10_rate_constant_per_s": {"rev-vdW-DF2": [9.3, 9.8, 10.1], "r²SCAN+rVV10": [9.8, 10.2, 10.5], "optB88-vdW": [9.2, 9.7, 10.0], "RPBE": [6.9, 7.8, 8.5], "range": [2.9, 2.4, 2.0], "range_without_RPBE": [0.6, 0.5, 0.5]}}}, "in_rev-vdW-DF2": {"apart": {"Al(CH3CH(CH2)CH3)(EtCp)*": "Al to 2 Al and 2 Ir; C to 1 Ir (×4); C to 1 Al", "Al(CH3CH(CH2)CH3)*": "Al to 2 Al and 2 Ir", "(EtCp)*": "C to 1 Ir (×3)"}, "along_the_path": {"before": {"eV_against_the_top_on_the_structures_mesh": -0.26, "parting_Al1–C23_Å": 2.24, "bonded": "Al to 2 Al and 2 Ir; C to 1 Ir (×4); C to 1 Al"}, "top": {"eV_against_the_top_on_the_structures_mesh": 0.0, "parting_Al1–C23_Å": 2.5, "bonded": "Al to 2 Al and 2 Ir; C to 1 Ir (×3)"}, "after": {"eV_against_the_top_on_the_structures_mesh": -0.05, "parting_Al1–C23_Å": 2.97, "bonded": "Al to 2 Al and 2 Ir; C to 1 Ir (×3)"}}, "at_the_top": {"bonds_to_the_slab_Å": {"Al1–Ir(s)": [2.48, 2.53], "Al1–Al(s)": [2.71, 3.01], "C25–Ir(s)": [2.28], "C27–Ir(s)": [2.23], "C29–Ir(s)": [2.26]}, "own_bonds_Å": {"Al1–C2": 1.98, "C2–C5": 1.54, "C5–C7": 1.53, "C5–C11": 1.53, "C15–C19": 1.53, "C19–C22": 1.5, "Al1–C23": 2.5, "C22–C23": 1.42, "C23–C25": 1.49, "C25–C27": 1.45, "C22–C29": 1.45, "C27–C29": 1.5}, "bader_charge_e": 0.67, "bader_charges_e": {"Al1": 1.97, "C2": -0.67, "C5": 0.08, "C7": 0.03, "C11": 0.02, "C15": 0.02, "C19": 0.03, "C22": -0.03, "C23": -0.38, "C25": -0.11, "C27": -0.17, "C29": -0.12}, "work_function_eV": {"clean": 5.18, "with_it": 4.49}, "d_band_centre_of_the_bonded_atoms_when_clean_eV": -1.7, "largest_move_of_a_slab_atom_Å": 0.17, "wavenumbers_cm-1": "119i 24 35 68 80 92 94 103 131 156 163 181 206 216 231 239 259 277 347 358 365 367 428 443 572 582 588 618 644 706 743 765 802 827 851 894 896 913 935 938 945 958 972 995 1032 1038 1042 1051 1123 1136 1157 1177 1181 1231 1257 1279 1292 1308 1310 1339 1344 1362 1364 1383 1400 1419 1430 1434 1441 1445 1446 1451 2797 2814 2890 2904 2914 2922 2922 2934 2971 2984 2986 2995 2997 3017 3020 3028 3059 3082", "structure_Å": "Al1 0.00 0.00 1.82; C2 -0.29 0.84 3.59; H3 0.65 1.38 3.80; H4 -0.41 0.11 4.41; C5 -1.47 1.83 3.59; H6 -1.50 2.37 2.62; C7 -1.33 2.90 4.67; H8 -1.31 2.43 5.67; H9 -2.18 3.60 4.65; H10 -0.41 3.47 4.54; C11 -2.80 1.08 3.73; H12 -2.90 0.29 2.97; H13 -2.87 0.60 4.72; H14 -3.66 1.76 3.62; C15 4.77 -0.83 3.46; H16 4.96 -1.67 4.15; H17 5.35 -1.01 2.53; H18 5.16 0.08 3.92; C19 3.28 -0.69 3.15; H20 2.73 -0.45 4.08; H21 3.11 0.21 2.52; C22 2.62 -1.88 2.54; C23 1.21 -2.07 2.50; H24 0.60 -1.64 3.30; C25 0.95 -3.48 2.09; H26 0.09 -4.01 2.50; C27 2.23 -4.12 1.91; H28 2.44 -5.12 2.31; C29 3.29 -3.06 2.02; H30 4.26 -3.32 2.44; Al(s) -1.31 1.94 -0.07; Al(s) 1.18 -1.55 -0.08; Ir(s) 1.17 1.04 -0.17; Ir(s) -1.30 -0.69 -0.18; Ir(s) 1.22 -4.13 -0.08; Ir(s) 3.62 -2.44 -0.13"}}, "notes": ["Whatever has over nine atoms other than H is in a wider cell than the rest. Each energy is taken against its own cell's clean slab."], "doubts": ["Some of these results are doubtful; see the notes after them."], "notes_on_the_results": {"doubts": ["Al(CH3CH(CH2)CH3)(EtCp)* has a ring that lies on the slab, and holds its Al by only one carbon, so it's well on the way to splitting."]}, "run_times": ["a search for a fragment's poses with the learned potential PET-MAD (142 atoms): 1,191 s on 16 vCPUs (AMD EPYC).", "a search for a step's saddles with the learned potential PET-MAD (142 atoms): 2,220 s on 16 vCPUs (Intel Xeon).", "rev-vdW-DF2 search for a saddle and its ends in our DFT code, with the learned potential PET-MAD choosing the steps, 2 runs (142 atoms): 615 to 2,590 s each on 16 vCPUs (AMD EPYC).", "rev-vdW-DF2 relaxation of a slab in our DFT code (112 atoms): 81 s on 16 vCPUs (AMD EPYC).", "rev-vdW-DF2 single point on a slab in our DFT code, with a search for lower electronic states, 3 runs (112 to 142 atoms): 57 to 543 s each on 16 vCPUs (AMD EPYC).", "r²SCAN+rVV10 single point on a slab in our DFT code, with a search for lower electronic states, 2 runs (112 to 142 atoms): 245 to 382 s each on 16 vCPUs (AMD EPYC, Intel Xeon).", "optB88-vdW single point on a slab in our DFT code, with a search for lower electronic states, 2 runs (112 to 142 atoms): 75 to 101 s each on 16 vCPUs (AMD EPYC, Intel Xeon).", "RPBE single point on a slab in our DFT code, with a search for lower electronic states, 2 runs (112 to 142 atoms): 50 to 57 s each on 16 vCPUs (AMD EPYC, Intel Xeon).", "searches for saddles and their ends with a learned potential, and not DFT (142 atoms): 24 s on one shared H100.", "rev-vdW-DF2 force constants of an adsorbate by finite differences in our DFT code, 5 runs (142 atoms): 827 to 1,956 s each on 16 vCPUs (AMD EPYC, Intel Xeon)."]}